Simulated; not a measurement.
{"formula": "Ca3Al2Si4", "space_group": "C2/m", "property": "orbital make-up of the electronic states", "method": {"name": "r²SCAN, with Löwdin's projections of the states", "program": "our DFT code", "known_error": "In our tests on 61 crystals, our DFT code and VASP agreed within 0.05 eV on a centre and 1 point on a share nine times in ten, but another choice of orbitals often changes a share by 10 to 60% of itself, and typically moves a centre by 0.1 eV, or by 0.3 for an early metal's d and 0.7 for a metal's p."}, "notes": ["Our DFT code projects the states on free atoms' orbitals, made orthogonal by Löwdin's method, and our own script averages over energy, so counts and shares are approximate.", "A shell's centre is the mean energy of the middle 80% of its filled states, over all its element's atoms, and its marks are the means around their 10% and 90% points. Its count includes its share of the bonds, so a formally empty shell has one too.", "Energies are from the Fermi level, and states are counted down to −17 eV. A shell may have gaps between its marks, so its centre is a mean and needn't be a level. Weight in a distant band can pull a mark far out, and the centre too.", "Densities of states are of both spins, and are converged to about 5%, except beside narrow peaks and in dips. Those at the Fermi level are averaged over about 0.1 eV, so beside a steep edge they take in its tail.", "The rest of the states lies in shells that aren't named, such as most elements' outer s, or in no orbital, as between the atoms. Most metals' empty p shells aren't projected on, so their neighbours' counts and shares take in part of that weight.", "The empty d shell of Ca is projected on for the shares, and not for the counts.", "The d shell of Ca is wide enough to take in part of the neighbours' states, so its weight at the Fermi level can be too high."], "values": {"filled_shells": {"Al 3p": {"electrons_per_atom": 2.2, "centre_eV": -4.56, "lower_mark_eV": -9.1, "upper_mark_eV": -1.6}, "Si 3p": {"electrons_per_atom": 3.5, "centre_eV": -2.89, "lower_mark_eV": -6.2, "upper_mark_eV": -0.9}}, "states_at_the_fermi_level_per_eV_per_atom": 0.061, "mean_states_per_eV_per_atom_in_ranges_from_the_fermi_level": {"−1.5 to 0 eV": 0.35, "−0.3 to 0 eV": 0.11, "0 to 0.3 eV": 0.083, "0 to 1.5 eV": 0.37}, "shares_at_the_fermi_level_percent": {"Si 3p": 43, "Ca 3d": 36, "Al 3p": 4, "the rest": 17}, "states_at_the_fermi_level_per_eV_per_atom_of_its_element": {"Ca 3d": 0.066, "Al 3p": 0.01, "Si 3p": 0.06}}, "structure": {"cell": {"a": 12.04, "b": 4.01, "c": 8.476, "beta": 110.38}, "sites": [["Ca", "2a", 0, 0, 0], ["Ca", "4i", 0.3949, 0, 0.3114], ["Al", "4i", 0.2961, 0, 0.6499], ["Si", "4i", 0.0998, 0, 0.3919], ["Si", "4i", 0.2832, 0, 0.9447]], "relaxed_in": "r²SCAN", "starting_structure": "a calculated one, made by putting other elements into a structure from the Materials Project or the Crystallography Open Database and relaxing it with the learned potential PET-OMat"}, "ground_state": {"method": "r²SCAN", "program": "our DFT code", "energy_above_hull_meV_per_atom": 27, "magnetic_order": "none"}, "notes_on_the_results": {"notes": ["Within 1.5 eV of the Fermi level the density of states, per eV and atom and averaged over about 0.1 eV, is highest (0.65) at the upper end of that range. Within 1.5 eV of the Fermi level it is lowest (0.044) at +0.05 eV."]}, "run_times": {"this_property": ["Our DFT code, r²SCAN single point with density of states, 2 runs (9 atoms, 256 k-points, 2,601-point k-mesh for the density of states): 26 to 27 s each on 16 vCPUs (AMD EPYC).", "Of these, the runs added for the analysis of the shells (methods run: r²SCAN) used 6.9 vCPU-minutes.", "Of these, the runs added for the analysis of the Fermi level (methods run: r²SCAN) used 7.2 vCPU-minutes.", "A calculation may also rest on runs that weren't added for it."]}}